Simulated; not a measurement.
{"formula": "K2Pb3Br8", "space_group": "C2/m", "property": "spin–orbit splittings at the band edges", "method": {"name": "r²SCAN with spin–orbit coupling", "program": "dft", "known_error": "In our tests on 11 semiconductors with no atom heavier than tellurium, r²SCAN's split-off energies were typically 5% under the measured ones (in Carrier and Wei, arXiv:cond-mat/0403409), while its gaps are usually too narrow, and its spin splittings have had only one test against measurement (Sakano et al., arXiv:1205.3005)."}, "notes": ["The bands, and so the gap, were made self-consistent with spin–orbit coupling, with no atom moved.", "The crystal has an inversion, which with time reversal keeps every level twofold, so no band's spins are split.", "The ground state's gap with the coupling is from another run, whose band edges were sought in another way.", "Coordinates of k are in the reciprocal axes of the conventional cell.", "The remaining notes are on the crystal's structure and ground state.", "Without spin–orbit coupling, the gap in r²SCAN+rVV10 of a halide of Tl or Pb is typically about 10% too narrow.", "With spin–orbit coupling a gap in r²SCAN+rVV10 is usually too narrow, so it needn't be nearer the real one than the gap without."], "values": {"r²SCAN_gap_without_the_coupling_eV": 3.43, "r²SCAN_gap_with_the_coupling_eV": 2.92, "valence_top_at": "near k = (0, 0.5, 0)", "conduction_bottom_at": "zone-boundary point k = (1, 0, 0)", "valence_spin_splitting_meV": 0, "valence_spin_splitting_coefficient_α_eV_Å": 0, "conduction_spin_splitting_meV": 0, "conduction_spin_splitting_coefficient_α_eV_Å": 0}, "structure": {"cell": {"a": 16.029, "b": 8.781, "c": 7.53, "beta": 108.56}, "sites": [["K", "4i", 0.2636, 0, 0.8378], ["Pb", "2a", 0, 0, 0], ["Pb", "4h", 0, 0.2603, 0.5], ["Br", "4i", 0.1145, 0, 0.4097], ["Br", "4i", 0.3818, 0, 0.557], ["Br", "8j", 0.115, 0.2363, 0.904]], "relaxed_in": "r²SCAN+rVV10", "starting_structure": "a calculated one from the Open Quantum Materials Database"}, "ground_state": {"method": "r²SCAN+rVV10", "program": "dft", "energy_above_hull_meV_per_atom": 51, "magnetic_order": "none"}, "notes_on_the_results": {"notes": ["Without the coupling, neither edge is a threefold level that lies clear of the other bands, so no split-off energy is given."]}, "run_times": {"this_property": ["r²SCAN single point, 2 runs (13 atoms): 12 s (24 k-points) and 41 s (84 k-points) on 4 vCPUs (Intel Xeon).", "r²SCAN single point with band energies (13 atoms, 24 k-points, bands at 66 k-points): 16 s on 16 vCPUs (Intel Xeon).", "r²SCAN single point with band energies (13 atoms, 24 k-points, bands at 26 k-points): 29 s on 4 vCPUs (Intel Xeon).", "r²SCAN+SOC single point with band energies (13 atoms, 24 k-points, with a search for the band edges over many further k-points): 32 s on 16 vCPUs (Intel Xeon).", "Together these used 18 vCPU-minutes."]}}